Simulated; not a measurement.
{"formula": "Sc3PtGa2", "space_group": "P4/mmm", "property": "plasma frequency and Fermi velocity", "method": {"name": "r²SCAN", "program": "The DFT code and BoltzTraP2 26.3.1", "known_error": "In our tests on 28 metals, its plasma frequencies missed the measured ones by 13% in the median and were mostly too high, most of all in the magnets Fe and FeSn, at 1.7 and 2.6 times the measured."}, "notes": ["BoltzTraP2 interpolated the bands from 192 irreducible k-points. The sums over the Fermi surface are at 300 K, without spin–orbit coupling. The plasma frequency is Drude's, unscreened. All electrons are taken to have one mean free path λ, which isn't calculated. Correlations that make electrons heavier are left out."], "structure": {"cell": {"a": 3.342, "c": 9.857}, "sites": [["Sc", "1a", 0, 0, 0], ["Sc", "2g", 0, 0, 0.34], ["Pt", "1d", 0.5, 0.5, 0.5], ["Ga", "2h", 0.5, 0.5, 0.1689]], "relaxed_in": "r²SCAN", "starting_structure": "a calculated one from the Alexandria database"}, "values": {"plasma_frequency_eV": 3.71, "rms_fermi_velocity_1e5_m_per_s": 5.27, "resistivity_times_mean_free_path_1e-16_ohm_m2": 19.8, "lowest_plasma_frequency_eV": 3.1, "highest_plasma_frequency_eV": 3.98, "resistivity_times_mean_free_path_along_best_axis_1e-16_ohm_m2": 17.6, "resistivity_times_mean_free_path_along_worst_axis_1e-16_ohm_m2": 26.9}, "ground_state": {"method": "r²SCAN", "program": "dft", "energy_above_hull_meV_per_atom": 46, "magnetic_order": "none"}, "notes_on_the_results": {"notes": ["The plasma frequency is 3.98 eV in the ab plane and 3.10 along c, with a root mean square of 3.71. On their own k-mesh, these sums have 0.35 states per eV and atom at the Fermi level.", "The resistivity times λ is 17.6 × 10⁻¹⁶ Ω m² in the ab plane and 26.9 along c, with a harmonic mean of 19.8."]}, "run_times": {"this_property": ["r²SCAN single point with band energies, 3 runs (6 atoms, 392 k-points): from 11 s (bands at 84 k-points) to 22 s (bands at 320 k-points) on 4 vCPUs (AMD EPYC), summing to 49 s.", "BoltzTraP2, band interpolation and Boltzmann transport, 2 runs (6 atoms, 6 bands): 8 s (84 irreducible k-points) and 8 s (192 irreducible k-points) on 4 vCPUs (AMD EPYC).", "Together these used 4.3 vCPU-minutes."]}}